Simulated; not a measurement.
{"formula": "La2AgAu3", "space_group": "Fmmm", "property": "electric field gradients and quadrupole couplings", "method": {"name": "r²SCAN", "program": "dft", "known_error": "These runs use's own PAW data, which differ from the ground state's."}, "notes": ["The gradients are for atoms at rest. Vzz is the tensor's principal value of largest size. A coupling is the size of eQVzz/h, for the isotope's tabulated quadrupole moment Q (Stone, IAEA, INDC(NDS)-0833, 2021). A site's number counts its element's sites in the structure's order.", "Spin–orbit coupling is left out, which can move the gradients at and beside Au. In our tests it moved some heavy elements' by next to nothing, and Bi's in Bi₂Se₃ by over half."], "caution": "Some of these results are doubtful; see the notes after them.", "structure": {"cell": {"a": 7.447, "b": 9.51, "c": 16.504}, "sites": [["La", "8f", 0.25, 0.25, 0.25], ["La", "8g", 0.2482, 0, 0], ["Ag", "8i", 0, 0, 0.3333], ["Au", "8i", 0, 0, 0.1681], ["Au", "16m", 0, 0.2476, 0.4161]], "relaxed_in": "r²SCAN", "starting_structure": "a calculated one from the Open Quantum Materials Database"}, "values": {"sites": {"La1": {"Vzz_1e21_V_per_m2": 3.48, "asymmetry": 0.58, "isotope": "139La", "quadrupole_coupling_size_MHz": 17.3, "highest_NQR_line_MHz": 3.58}, "La2": {"Vzz_1e21_V_per_m2": 3.72, "asymmetry": 0.52, "isotope": "139La", "quadrupole_coupling_size_MHz": 18.5, "highest_NQR_line_MHz": 3.85}, "Ag": {"Vzz_1e21_V_per_m2": 13.8, "asymmetry": 0.01}, "Au1": {"Vzz_1e21_V_per_m2": 33.3, "asymmetry": 0.12, "Vzz_axis": "along a", "isotope": "197Au", "quadrupole_coupling_size_MHz": 440, "highest_NQR_line_MHz": 221}, "Au2": {"Vzz_1e21_V_per_m2": 33.1, "asymmetry": 0.13, "Vzz_axis": "along a", "isotope": "197Au", "quadrupole_coupling_size_MHz": 438, "highest_NQR_line_MHz": 220}}}, "ground_state": {"method": "r²SCAN", "program": "dft", "energy_above_hull_meV_per_atom": 8, "magnetic_order": "none"}, "notes_on_the_results": {"notes": ["By Löwdin's projections in the DFT code, Au1's d orbitals hold 9.66 electrons, and dxy + dx²−y² − (dxz + dyz)/2 − dz² is −0.02, with z along the axis of Vzz; Au2's d orbitals hold 9.66 electrons, and dxy + dx²−y² − (dxz + dyz)/2 − dz² is −0.02, with z along the axis of Vzz. These counts move charge from anions to cations, so they compare only between sites with like neighbours, and to about 0.03 electron. A positive imbalance makes Vzz more positive, but uneven p orbitals, which aren't counted, often outweigh it.", "The gradient at Au1 and Au2 is less sure than the known error says. Those of linear gold(I) were 11 to 38% too small, and those of square-planar gold(III) up to 1.9 mm/s off, most of all where the measured one is near zero.", "At La1, La2 and Ag, a coarser mesh of k-points may change the gradient by up to a quarter, or by 0.04 × 10²¹ V/m² where it is small."]}, "run_times": {"this_property": ["r²SCAN single point with electric field gradients (12 atoms, 720 k-points): 81 s on 4 vCPUs (Intel Xeon).", "r²SCAN single point with electric field gradients on a coarser k-mesh as a check (12 atoms, 320 k-points): 29 s on 4 vCPUs (Intel Xeon).", "r²SCAN single point (12 atoms, 320 k-points): 20 s on 16 vCPUs (AMD EPYC).", "Together these used 13 vCPU-minutes."]}}